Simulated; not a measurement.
{"material": "amorphous Zn₄₆Sn₃₅Mg₁₉ oxide", "family": "amorphous oxide semiconductors", "design": {"base": "Zn", "second": "Sn", "second_percent": 35, "third": "Mg", "third_percent": 19, "fourth": null, "fourth_percent": 0}, "nominal_atomic_percent": {"Mg": 8.09, "O": 57.45, "Sn": 14.89, "Zn": 19.57}, "method": "One cell of this glass, which learned potentials quenched from the melt and DFT then relaxed. One cell's values scatter about the glass's. Springs kept the hot anions from pairing. So fast a quench leaves more disorder than a real glass has, and the composition may really crystallise or unmix. VASP then calculated the cells in r²SCAN+rVV10 at one k-point, without spin. A cell counts as relaxed if no force is over 0.15 eV/Å. A learned potential proposes how the ions follow a strain or a field, and directions in which it slides are pinned. That can leave one cell's modulus a fifth too high. The moduli are Voigt's averages, an upper bound. Neighbours are counted within 1.32 times the cation's usual distance to its three nearest anions, and their means are over the cations. The mean bond length averages each kind of bond's median. The formation energy is from the elements' crystals and molecules, whose runs had their own cutoff and k-meshes, with no correction. The electrons' responses are plain r²SCAN's. ε∞ is from our DFT code, by perturbation theory on a 3×3×3 mesh, with the cells as VASP had relaxed them. The ions' part of κ is VASP's, with Born charges from a finite field at one k-point. The spectrum is VASP's, of independent electrons on a 3×3×3 mesh, with the empty bands raised by HSE06's shift. Tauc's line is fitted where α is 30,000 to 200,000 per cm, and no gap is given where it ends well below the cells' lowest transitions. The index is at 633 nm, from our DFT code's ε∞, with that spectrum's dispersion.", "check_against_measurements": {"summary": "Against measurements on dense films and bulk glasses of oxides and oxynitrides, this method's mean error, and its root-mean-square error in a change, were: density 1% low and 5% (45 cases); Young's modulus 18% low and 21% (29 cases); index 1% high and 3% (34 cases); dielectric constant κ 3% low and 37% (76 cases); Tauc gap 13% low and 23% (31 cases, and 1 with no value). Over amorphous materials of all sorts, they were 1% high and 2% for 50 bond lengths, and 1% high and 13% for 53 coordination numbers. No formation energy or thermal conductivity was compared. Those cases had ε∞ from VASP's finite field at one k-point, so the index and κ with our DFT code's ε∞ haven't been compared with measurements.", "properties": {"density": {"bar": "met", "least_change_taken_as_resolved": "12%"}, "Young's modulus": {"bar": "missed, with an error in a change of 21% (23% among films), against a bar of 11% and 64% for predicting no change", "least_change_taken_as_resolved": "26%"}, "refractive index": {"bar": "missed, with an error in a change of 4.1% among films, against a bar of 3.5% and 19% for predicting no change", "least_change_taken_as_resolved": "7%"}, "dielectric constant κ": {"bar": "missed, with an error in a change of 37% (45% among films), against a bar of 15% and 90% for predicting no change", "least_change_taken_as_resolved": "57%"}, "mean bond length": {"bar": "missed, with an error in a change of 2.7% among films, against a bar of 2% and 22% for predicting no change", "least_change_taken_as_resolved": "4%"}, "mean coordination number": {"bar": "missed, with an error in a change of 13% (15% among films), against a bar of 10% and 69% for predicting no change", "least_change_taken_as_resolved": "17%"}}}, "atoms_in_the_cell": {"Mg": 8, "O": 58, "Sn": 15, "Zn": 20}, "density_g_per_cm3": 5.608, "youngs_modulus_gpa": 107.171, "mean_coordination": 4.953, "mean_bond_length_angstrom": 2.031, "formation_energy_ev_per_atom": -1.862, "static_dielectric_constant": 13.948, "refractive_index": 2.033, "bulk_modulus_gpa": 97.288, "shear_modulus_gpa": 40.706, "electronic_dielectric_constant": 3.942, "hse06_gap_between_levels_at_gamma_ev": 2.433, "failures": [], "structure_from_the_learned_potential": {"cubic_cell_side_angstrom": 10.796, "positions_angstrom": {"Mg": [[7.005, 6.82, 4.107], [3.541, 4.917, 0.545], [8.534, 2.108, 5.564], [1.68, 5.802, 5.983], [8.384, 0.906, 0.895], [3.532, 0.359, 7.42], [4.952, 1.108, 5.288], [1.837, 8.208, 7.847]], "O": [[3.95, 9.386, 0.738], [2.175, 6.026, 4.006], [7.127, 2.548, 2.012], [4.81, 0.218, 3.445], [8.957, 3.455, 4.236], [5.336, 4.726, 1.238], [1.824, 2.96, 3.506], [3.412, 4.485, 6.834], [0.066, 9.621, 4.768], [9.747, 2.461, 1.081], [7.547, 1.837, 9.971], [10.474, 1.372, 5.699], [3.361, 7.864, 9.297], [4.722, 1.96, 7.235], [8.931, 9.916, 10.393], [5.717, 7.559, 2.572], [9.457, 10.603, 2.384], [4.152, 10.748, 9.274], [6.809, 10.419, 1.482], [10.784, 6.882, 5.379], [4.965, 10.211, 6.317], [5.203, 3.226, 9.462], [8.131, 6.272, 5.724], [10.78, 3.709, 9.566], [1.56, 9.811, 10.458], [10.711, 8.738, 7.79], [3.126, 7.386, 6.429], [8.528, 6.9, 8.284], [1.505, 6.267, 7.923], [2.855, 1.132, 5.03], [4.846, 2.809, 4.085], [0.658, 6.973, 10.598], [6.132, 7.43, 10.446], [1.98, 2.087, 7.365], [5.188, 5.755, 4.437], [1.99, 0.617, 1.87], [10.259, 5.3, 2.65], [6.724, 9.471, 8.768], [2.111, 9.949, 6.964], [7.639, 1.139, 7.225], [0.809, 8.339, 2.107], [10.374, 0.512, 8.397], [8.016, 3.986, 8.392], [3.3, 6.679, 1.397], [4.243, 1.808, 1.184], [6.51, 3.824, 6.427], [8.132, 4.735, 0.507], [8.486, 7.392, 0.82], [3.122, 4.865, 9.451], [3.141, 8.596, 3.81], [7.405, 5.342, 2.904], [8.561, 9.402, 6.253], [0.544, 4.219, 5.799], [2.242, 2.03, 9.908], [1.862, 4.266, 1.067], [5.601, 6.48, 7.806], [8.146, 8.35, 3.582], [7.59, 0.673, 4.562]], "Sn": [[5.042, 8.97, 9.751], [6.794, 6.193, 1.107], [9.443, 7.61, 6.652], [3.065, 0.473, 0.115], [0.231, 10.469, 6.64], [3.911, 6.82, 3.331], [3.343, 1.652, 3.058], [8.906, 9.999, 4.264], [8.781, 3.854, 2.277], [7.243, 5.51, 7.39], [6.557, 2.548, 8.141], [2.179, 8.067, 0.534], [3.656, 6.204, 7.989], [1.376, 2.499, 5.417], [3.419, 3.107, 8.449]], "Zn": [[5.217, 9.468, 2.29], [1.154, 7.939, 4.036], [8.297, 0.287, 8.94], [0.514, 2.151, 8.66], [6.772, 10.067, 6.874], [0.521, 10.282, 2.223], [8.891, 3.507, 10.042], [7.985, 8.133, 9.743], [4.807, 4.179, 5.552], [10.648, 9.71, 9.652], [6.541, 0.965, 2.932], [10.264, 6.779, 1.36], [3.675, 9.036, 5.586], [8.171, 9.073, 1.67], [0.743, 2.919, 0.536], [9.898, 5.096, 4.745], [1.373, 4.742, 2.809], [5.885, 2.79, 0.462], [0.916, 5.383, 9.505], [5.873, 4.073, 3.056]]}}, "structure_relaxed_by_dft": {"cubic_cell_side_angstrom": 10.763, "positions_angstrom": {"Mg": [[6.978, 6.811, 4.106], [3.551, 4.911, 0.524], [8.485, 2.115, 5.562], [1.675, 5.787, 5.951], [8.35, 0.901, 0.881], [3.521, 0.356, 7.402], [4.952, 1.105, 5.272], [1.845, 8.201, 7.841]], "O": [[3.941, 9.358, 0.736], [2.174, 6.004, 3.994], [7.113, 2.536, 2.013], [4.796, 0.207, 3.447], [8.933, 3.435, 4.222], [5.326, 4.714, 1.249], [1.793, 2.927, 3.504], [3.374, 4.465, 6.807], [0.085, 9.631, 4.708], [9.716, 2.446, 1.053], [7.491, 1.82, 9.946], [10.418, 1.368, 5.686], [3.379, 7.849, 9.25], [4.699, 1.954, 7.213], [8.894, 9.885, 10.394], [5.707, 7.531, 2.572], [9.411, 10.6, 2.388], [4.174, 10.741, 9.249], [6.776, 10.386, 1.447], [10.758, 6.875, 5.349], [4.944, 10.169, 6.296], [5.176, 3.25, 9.431], [8.105, 6.264, 5.708], [10.757, 3.707, 9.528], [1.584, 9.78, 10.374], [10.684, 8.709, 7.785], [3.134, 7.372, 6.382], [8.514, 6.854, 8.273], [1.485, 6.276, 7.868], [2.847, 1.111, 5.029], [4.815, 2.804, 4.075], [0.672, 6.947, 10.554], [6.127, 7.421, 10.427], [1.958, 2.073, 7.348], [5.175, 5.728, 4.42], [1.985, 0.598, 1.876], [10.241, 5.27, 2.627], [6.728, 9.435, 8.713], [2.102, 9.918, 6.923], [7.605, 1.132, 7.202], [0.787, 8.32, 2.086], [10.306, 0.502, 8.38], [8.014, 3.947, 8.351], [3.289, 6.658, 1.387], [4.236, 1.797, 1.182], [6.49, 3.803, 6.396], [8.097, 4.713, 0.498], [8.476, 7.36, 0.83], [3.086, 4.866, 9.411], [3.116, 8.591, 3.755], [7.404, 5.333, 2.907], [8.583, 9.392, 6.252], [0.529, 4.208, 5.793], [2.227, 2.012, 9.878], [1.923, 4.194, 1.09], [5.597, 6.419, 7.818], [8.098, 8.348, 3.585], [7.524, 0.671, 4.574]], "Sn": [[5.047, 8.958, 9.724], [6.78, 6.18, 1.118], [9.43, 7.576, 6.647], [3.06, 0.468, 0.12], [0.208, 10.431, 6.625], [3.898, 6.806, 3.32], [3.328, 1.638, 3.056], [8.871, 9.995, 4.257], [8.756, 3.836, 2.267], [7.238, 5.472, 7.364], [6.525, 2.533, 8.125], [2.173, 8.053, 0.531], [3.643, 6.194, 7.946], [1.359, 2.481, 5.41], [3.391, 3.099, 8.428]], "Zn": [[5.204, 9.429, 2.294], [1.141, 7.914, 4.011], [8.242, 0.26, 8.913], [0.492, 2.126, 8.642], [6.758, 10.034, 6.811], [0.519, 10.263, 2.323], [8.878, 3.489, 10.013], [7.975, 8.091, 9.719], [4.772, 4.17, 5.537], [10.61, 9.683, 9.655], [6.515, 0.953, 2.912], [10.252, 6.763, 1.356], [3.599, 9.061, 5.538], [8.163, 9.055, 1.646], [0.752, 2.903, 0.538], [9.87, 5.088, 4.717], [1.38, 4.714, 2.803], [5.87, 2.787, 0.462], [0.912, 5.372, 9.438], [5.864, 4.068, 3.072]]}}, "run_times": ["r²SCAN response to a field in our DFT code, 4 runs (99 to 101 atoms): 24 to 31 s each on one H100."]}